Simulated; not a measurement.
{"formula": "YNbIr2Sb2", "space_group": "Pmn2_1", "property": "band gap under pressure", "method": {"name": "r²SCAN, from cells of slightly less and more volume with the shape and atoms relaxed, at 0 K", "program": "dft", "known_error": "In our tests of r²SCAN on nine mostly stiff crystals without moments, the gap's dE/d ln V was on average 1.0 eV from the measured one and its dE/dP 7 meV per GPa, though a soft crystal's error per GPa can be many times that."}, "notes": ["The slopes leave out spin–orbit coupling, which can change them."], "caution": "Some of these results are doubtful; see the notes after them.", "values": {"gap_slope_with_pressure_meV_per_GPa": -2.7, "gap_slope_with_log_volume_eV": 0.38, "least_direct_gap_slope_with_log_volume_eV": 0.35, "hydrostatic_bulk_modulus_GPa": 142}, "structure": {"cell": {"a": 4.496, "b": 9.027, "c": 6.358}, "sites": [["Y", "2a", 0, 0.1243, 0], ["Nb", "2a", 0, 0.6198, 0.0139], ["Ir", "2a", 0, 0.3901, 0.2745], ["Ir", "2a", 0, 0.8498, 0.2322], ["Sb", "2a", 0, 0.1281, 0.4955], ["Sb", "2a", 0, 0.6262, 0.5212]], "relaxed_in": "r²SCAN", "starting_structure": "a calculated one from the Open Quantum Materials Database"}, "ground_state": {"method": "r²SCAN", "program": "dft", "energy_above_hull_meV_per_atom": 0, "band_gap_eV": 0.79, "band_gap_with_spin_orbit_eV": 0.69, "magnetic_order": "none"}, "notes_on_the_results": {"notes": ["With 2% less and more volume (steps of 0.02 in ln V), and the shape and atoms relaxed, the pressure changes by +2.98 and −2.69 GPa, which is a bulk modulus of 142 GPa. Each 1% of volume changes a by 0.30%, b by 0.38% and c by 0.32%.", "The r²SCAN gap changes by −7 meV when squeezed and by +8 meV when stretched, so dE/d ln V is 0.38 eV and dE/dP is −2.7 meV per GPa.", "The least direct gap changes by −6 meV when squeezed and by +8 meV when stretched, so its dE/d ln V is 0.35 eV and its dE/dP is −2.5 meV per GPa.", "A slope of under 1 eV in the volume is within the method's error, so even its sign is unsure.", "The remaining notes are on the crystal's structure and ground state.", "Without spin–orbit coupling, a narrow gap in r²SCAN of a compound of Sb, Te, Hg or Tl can be too wide as well as too narrow."]}, "run_times": {"this_property": ["r²SCAN relaxation in a fixed cell, 6 runs (12 atoms, 140 k-points): from 12 s (1 step) to 29 s (5 steps) on 16 vCPUs (AMD EPYC), summing to 2.1 min.", "r²SCAN single point with band energies, 3 runs (12 atoms, 96 k-points, bands at 37 k-points): 28 to 29 s each on 4 vCPUs (AMD EPYC), summing to 86 s.", "Together these used 40 vCPU-minutes."]}}